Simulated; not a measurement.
{"formula": "MnRh2Ir", "space_group": "I4/mmm", "property": "optical response and colour of a metal", "method": {"name": "r²SCAN", "program": "dft", "known_error": "In our tests on 21 metals, its reflectance near 633 nm missed the measured one by 4 percentage points in the median, but by 19 to 28 in copper, TiN and AuAl₂, and in an earlier test by 38 in VN."}, "notes": ["The spectrum is that of independent particles, without local fields or spin–orbit coupling. The free electrons' damping isn't calculated, but taken as 0.1 eV. The transitions between bands are smeared by 0.1 eV, and their lifetimes, which would smooth peaks and dips, are left out.", "A reflectance is a flat surface's at normal incidence, and the colour is that of its mirror reflection in daylight. They and ε are means over polarisations. The film is free-standing and has that mean ε, and the sunlight is AM1.5G. The sphere is far smaller than the wavelength, and a value for a range is a mean over photon energy.", "These are the figures of the magnetic order that is given, and can change much with that order. The plasma energy and colour can be far off if the moments are false.", "The lowest plasmon is taken as the first energy at which ε₁ rises through zero with an ε₂ under 2, or under 5 if that zero is sharp.", "The remaining notes are on the crystal's structure and ground state.", "r²SCAN can give a metal moments that are too large, or that the real one lacks, and can choose the wrong order."], "values": {"unscreened_plasma_energy_of_free_electrons_eV": 4.51, "least_unscreened_plasma_energy_over_polarisations_eV": 2.32, "polarisation_of_plasmon_and_onset": "across c", "lowest_plasmon_eV": null, "interband_onset_eV": null, "reflectance_percent": {"450 nm": 69, "550 nm": 68, "633 nm": 70, "650 nm": 70}, "permittivity_at_633_nm": {"ε1": -10, "ε2": 45}, "interband_ε2": {"0.5 eV": 123, "0.75 eV": 92, "1 eV": 63, "1.25 eV": 54, "1.5 eV": 48, "2 eV": 43, "3 eV": 23, "5 eV": 6.0}, "plasmonic_quality_−ε1/ε2_at_633_nm": 0.23, "colour_CIELAB": {"L*": 86, "a*": 1, "b*": 0, "C*": 1}, "sunlight_absorbed_by_an_opaque_piece_percent": 29, "daylight_through_a_10_nm_film_percent": 9, "width_of_hyperbolic_range_eV": 0.0, "absorption_of_a_small_sphere_in_water_um2_per_um3": {"400 to 700 nm": 7.7, "700 to 1350 nm": 2.6}, "mean_interband_ε2_from_800_to_2500_nm": 72}, "structure": {"cell": {"a": 3.798, "c": 7.654}, "sites": [["Mn", "2a", 0, 0, 0], ["Rh", "4d", 0, 0.5, 0.25], ["Ir", "2b", 0, 0, 0.5]], "relaxed_in": "r²SCAN", "starting_structure": "a calculated one from the Alexandria database"}, "ground_state": {"method": "r²SCAN", "program": "dft", "energy_above_hull_meV_per_atom": 2, "magnetic_order": "antiferromagnetic"}, "notes_on_the_results": {"notes": ["The free electrons' plasma energy is 4.51 eV (5.3 across c and 2.3 along c). The plasmon is given for light polarised across c, where the crystal conducts best. That polarisation's ε₁ first rises through zero at 9.03 eV, but with an ε₂ of 2.1 that is too damped to count as a plasmon. With such a loss a zero counts only if its width is under a fifth of its energy, and this one's width is 2.37 eV. That polarisation has no plasmon up to 24 eV.", "For light polarised across c, the ε₂ of the transitions between bands is already over 1 at 0.3 eV, the lowest energy that is looked at, so no onset is given.", "The absorption of a small sphere of it in water has no strong, clear peak between 0.5 and 5 eV, but rises to 72 μm² per μm³ by 5 eV. The sphere's plasmon needs ε₁ near −3.5 and a small ε₂.", "From 0.3 eV, the lowest energy that is looked at, to 1.76 eV, ε₁ is negative for one polarisation and positive for another. But to count as hyperbolic it has to be larger in size than ε₂ in both, and no such range is 0.05 eV wide. Within that stretch it comes nearest at 0.80 eV, where ε is −52 + 94i across c and 32 + 75i along c."]}, "run_times": {"this_property": ["r²SCAN single point with independent-particle optics (8 atoms, 810 k-points, 405-point k-mesh for the optics, 142 bands, k·p interpolation between the k-points, spin-polarised): 4.3 min on 4 vCPUs (Intel Xeon)."]}}